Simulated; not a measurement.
{"formula": "GdPdBi", "space_group": "F-43m", "property": "the elastic constants, and the bulk, shear and Young's moduli, in a hybrid", "method": {"name": "small strains in a hybrid, starting from the crystal as relaxed in r²SCAN0", "program": "dft", "run_in": "r²SCAN0", "as_run": ["The DFT code strained the relaxed crystal in r²SCAN0. Its stresses aren't corrected for its coarse k-mesh, since r²SCAN may not hold this insulator's state."], "in_general": "The crystal is strained slightly along each independent direction, in the hybrid that relaxed it and its own magnetic order. Each cell's atoms are relaxed on a coarse k-mesh, and r²SCAN's change of stress on a fine one corrects for that, except in a magnetic or correlated insulator, or where a strain nearly closes r²SCAN's gap. The moduli are Hill's means at 0 K. The DFT code relaxes the crystal and each strained cell's atoms, and gives the stresses. Our own scripts combine them and fit the constants."}, "caution": "Some of these results are doubtful; see the notes after them.", "values": {"bulk_modulus_in_GPa": 89, "shear_modulus_in_GPa": 45, "Young's_modulus_in_GPa": 116}, "structure": {"cell": {"a": 6.703}, "sites": [["Gd", "4a", 0, 0, 0], ["Pd", "4c", 0.25, 0.25, 0.25], ["Bi", "4b", 0.5, 0.5, 0.5]], "relaxed_in": "r²SCAN0", "starting_structure": "a calculated one from the Materials Project"}, "notes_on_the_results": {"notes": ["The DFT code strained the relaxed crystal in r²SCAN0. Its stresses aren't corrected for its coarse k-mesh, since r²SCAN may not hold this insulator's state.", "Elastic constants in GPa (atoms relaxed under strains of about 1%, averaged over magnetic domains): C₁₁ = 147, C₁₂ = 60.1, C₄₄ = 46.7.", "A polycrystal, by Hill's mean: bulk modulus 89.2 GPa, shear modulus 45.4 GPa, Young's modulus 116 GPa, Poisson's ratio 0.28."]}, "run_times": {"this_calculation": ["r²SCAN0 relaxation in a fixed cell for the elastic constants, 5 runs (6 atoms, 64 k-points, spin-polarised): from 29 s (1 step) to 82 s (3 steps) on 16 vCPUs, summing to 4.2 min."]}}